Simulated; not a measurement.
{"formula": "LaNi4Zn", "space_group": "F-43m", "property": "magnetic ground state among collinear orders", "method": {"name": "r²SCAN", "program": "dft", "known_error": "On metals of V to Ni other than oxides and halides in our tests, it told rightly whether a magnet has a net moment or is an antiferromagnet in 82 of 96, made strong magnets' net moments 14% too large on average, and gave moments to 13 of 22 that have no magnetic order. Its competing phases and elements may have used any of our builds. Put on one zero, their energies agreed within 0.13 meV per atom in nine of ten, but about one magnetic run in fifty ended in another state."}, "notes": ["The moments are spins alone, and a site's is that within a sphere whose radius is about 0.4 of its atom's shortest bond.", "Moments that are too large can reverse the polarisation's sign, as they do in iron.", "In our tests r²SCAN made most magnetic metals' net moments too large, a few by over half. A weak moment can be several times too large, and even a large one may not be real."], "caution": "Some of these results are doubtful; see the notes after them.", "structure": {"cell": {"a": 7}, "sites": [["La", "4a", 0, 0, 0], ["Ni", "16e", 0.623, 0.623, 0.623], ["Zn", "4c", 0.25, 0.25, 0.25]], "relaxed_in": "r²SCAN", "starting_structure": "a calculated one from the Alexandria database"}, "values": {"magnetic_order": "ferromagnetic", "kind_of_order_is_decided_in_this_method": false, "net_moment_μB_per_formula_unit": 0.77, "magnetisation_T": 0.1, "site_moments_μB": {"La": -0.05, "Ni": 0.26}, "spin_polarisation_at_fermi_level_percent": -48, "list_of_orders": [{"order": "parallel spins", "energy_meV_per_magnetic_atom": 0}, {"order": "no moments", "energy_meV_per_magnetic_atom": 8.4}]}, "ground_state": {"method": "r²SCAN", "program": "dft", "energy_above_hull_meV_per_atom": 71}, "notes_on_the_results": {"notes": ["By their coarse meshes of k-points, the list's energies can be several meV off.", "The polarisation is averaged over about 0.1 eV, and is negative since it favours the minority spin.", "The crystal lies 71 meV per atom above another structure of this formula, one built by analogy with a form of LaNi₄Al, in space group Cmmm.", "The magnetic order is undecided, since the lowest states are too close to rank with confidence. One of them has no moments, and the values are for another. DFT often gives a metal weak moments that the real one lacks, so this one's may not be real.", "This is the lowest state found from eight collinear starts. The list's distances and energies, per Ni, are from rougher runs with fewer k-points, on the structure relaxed from parallel spins. With the full k-points, and relaxed only where that promised a gain, the best other state lies 3.8 meV per Ni higher."]}}